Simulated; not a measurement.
{"molecule": "PMe2(NHMe)", "what": "The cross section and rate for the ionisation of dimethyl(methylamino)phosphine by electrons, with its polarisability, in the gas", "formula": "C3H10NP", "ligands": {"Me": "methyl", "NHMe": "methylamido"}, "about": "Each species is calculated as one molecule in vacuum, in its lowest form found. Molecules are chosen to fill series, and some have never been made.", "series": ["The ions of MMe2(NHMe), in the gas", "The ions of P(NHMe)X2, in the gas", "The ions of PMe2X, in the gas", "The ions of PMe₃₋ₙ(NHMe)ₙ, in the gas"], "method": {"structure": "The lowest form found of the neutral, a singlet, from starts that the learned potential OrbMol-v2 proposed. It was relaxed in ωB97X-D3(BJ), in PySCF.", "cross_section": "The binary-encounter-Bethe (BEB) model of Kim and Rudd (Phys. Rev. A 50, 3954), a formula with no fitted constant, on the binding and kinetic energies of Hartree–Fock orbitals from PySCF 2.15.1. Those are in def2-TZVP. The level with the largest share (96%) of the orbital that ωB97X-D3(BJ)'s ion lacks is moved to ωB97M-V's vertical ionisation energy, as is any that lies above that, and the others keep Hartree–Fock's energies, which are often too deep. The rates depend strongly on those levels, so they're rougher than the peak. It's the total over all the ions that a collision gives, but leaves out excitation followed by autoionisation. Orbitals of like energies are listed together. Atoms beyond Ne have that basis uncontracted, and SBKJC core potentials, after Huo and Kim (Chem. Phys. Lett. 319, 576). Ionisation from those cores is left out.", "on_G₀W₀'s_levels": "The same sum, on ωB97X-D3(BJ)'s orbitals in that basis, with their binding energies from PySCF's G₀W₀ (density-fitted, by analytic continuation), and with no level moved. Each estimates a band of the photoelectron spectrum, without spin–orbit coupling, though beyond about 20 eV a real band often breaks up into satellites. Levels that DFT puts deeper than 40 eV only keep DFT's energies, and are marked so. A level's make-up is Löwdin's, in the free atoms' orbitals.", "dipole_and_polarisability": "ωB97M-V without its VV10 term, in PySCF, with all electrons in x2c-TZVPPall and diffuse functions. The polarisability is the electronic part alone, from the dipole in small static fields."}, "checks_against_measurements": ["On 13 measured peak cross sections of main-group molecules (etchants, CO2 and halides of Si, Ga, Ge and Sn), BEB on Hartree–Fock's levels is off by a mean of 1.54 Å² (20.6%), and it misses the limits that were set beforehand (20% in values, 50% in their differences, and 85% of those with the right sign). Its mean signed error is -9.8%, and its largest is 3.71 Å². Its differences between related molecules are 38% off, and 10 of the 11 that are clearly not zero have the right sign. On those 13, BEB on G₀W₀'s levels is off by 22.7%, and misses the limits too. On 7 more (alcohols, oxides of nitrogen and C2H2), which are too few to judge, the two are off by 12.5% and 20.6%, or 16.1% and 19.5% with a rough value for SiMe4.", "The rates, and the cross sections away from the peak, aren't checked.", "On 240 measured photoelectron bands up to 20 eV, of 50 small closed-shell molecules with no metal (matched in order), G₀W₀ is off by a mean of 0.24 eV (1.6%) and at most 1.0 eV, which passes the limit of 3% that was set beforehand. On 58 measured first bands of closed shells, many with heavy atoms, G₀W₀ is off by a mean of 0.15 eV (1.3%) and at most 0.5 eV, which passes the limit of 3% that was set beforehand. Radicals' aren't checked.", "On 16 measured polarisabilities (of hydrides, halides, three metallocenes and OsO4), ωB97M-V is off by a mean of 0.31 Å³ (3.6%), which passes the limit of 6% that was set beforehand, as do its trends. It had no case like this one, so this counts as unchecked."], "vertical_ionisation_energy_eV": {"ωB97M-V": 8.55, "PBE0-D3(BJ)": 8.36, "r²SCAN-D4": 8.26, "B2GP-PLYP-D3(BJ)": 8.45, "CCSD(T)": 8.6}, "Hartree–Fock_orbitals_[binding_eV,kinetic_eV,electrons]": [[8.9, 21.2, 2, "moved to the ionisation energy"], [10.1, 41.7, 2], [12.7, 29.4, 2], [13.5, 33.3, 2], [14.7, 27.4, 4], [15.0, 25.7, 2], [15.6, 25.6, 2], [16.0, 29.8, 2], [16.4, 26.5, 2], [17.4, 29.6, 2], [20.0, 27.4, 2], [24.7, 36.6, 2], [25.2, 33.6, 2], [26.9, 28.7, 2], [32.2, 44.9, 2], [305.5, 435.9, 6], [422.9, 601.8, 2]], "BEB_cross_section_Å²": {"10 eV": 0.361, "12 eV": 1.05, "15 eV": 2.25, "20 eV": 5.39, "30 eV": 10.1, "50 eV": 13.8, "70 eV": 14.5, "100 eV": 14.0, "200 eV": 11.0, "500 eV": 6.36, "1000 eV": 3.83}, "its_peak": {"eV": 72, "Å²": 14.5}, "BEB_rate_coefficient_for_Maxwellian_electrons_m³_per_s": {"kT = 2 eV": {"value": 5.3e-16, "with_the_methods'_highest_and_lowest_ionisation_energies": [5.2e-16, 6.2e-16]}, "kT = 3 eV": {"value": 3.6e-15, "with_the_methods'_highest_and_lowest_ionisation_energies": [3.5e-15, 3.9e-15]}, "kT = 5 eV": {"value": 2.1e-14, "with_the_methods'_highest_and_lowest_ionisation_energies": [2.1e-14, 2.2e-14]}, "kT = 10 eV": {"value": 1e-13, "with_the_methods'_highest_and_lowest_ionisation_energies": [1e-13, 1.1e-13]}}, "on_G₀W₀'s_levels": {"G₀W₀_levels_[binding_eV,kinetic_eV,electrons,make-up]": [[8.7, 22.2, 2, "64% P 3p"], [9.1, 43.1, 2, "69% N 2p"], [11.9, 29.7, 2, "53% C 2p"], [12.7, 34.0, 2, "36% C 2p, 28% H 1s"], [13.9, 28.1, 4, "58% C 2p, 36% H 1s"], [14.1, 26.1, 2, "57% C 2p, 33% H 1s"], [14.7, 26.1, 2, "56% C 2p, 33% H 1s"], [14.9, 28.8, 2, "48% C 2p, 23% H 1s"], [15.3, 27.9, 2, "49% C 2p, 23% H 1s"], [16.2, 30.0, 2, "37% C 2p, 27% N 2p"], [18.2, 28.4, 2, "28% N 2p, 23% C 2p"], [22.1, 35.9, 4, "43% C 2s, 34% H 1s"], [23.5, 29.1, 2, "44% C 2s, 27% H 1s"], [27.6, 45.1, 2, "49% N 2s"], [279.5, 435.5, 6, "99% C 1s", "DFT's"], [391.8, 601.4, 2, "100% N 1s", "DFT's"]], "BEB_cross_section_Å²": {"10 eV": 0.421, "12 eV": 1.16, "15 eV": 2.74, "20 eV": 6.43, "30 eV": 11.6, "50 eV": 15.5, "70 eV": 16.2, "100 eV": 15.5, "200 eV": 12.0, "500 eV": 6.92, "1000 eV": 4.16}, "its_peak": {"eV": 69, "Å²": 16.2}, "BEB_rate_coefficient_for_Maxwellian_electrons_m³_per_s": {"kT = 2 eV": 6.1e-16, "kT = 3 eV": 4.2e-15, "kT = 5 eV": 2.4e-14, "kT = 10 eV": 1.2e-13}, "agreement": "Its first level, at 8.69 eV, is 2% above ωB97M-V's vertical ionisation energy. Its peak is 11% above that on Hartree–Fock's levels, and its rate at kT = 3 eV is 17% above theirs."}, "in_ωB97M-V": {"dipole_moment_D": 1.47, "mean_polarisability_Å³": 11.2}, "atoms_in_ωB97X-D3(BJ)_Å": "P 0.000 0.000 0.000; C 0.044 0.455 1.778; H -0.469 -0.321 2.364; H 1.095 0.498 2.105; H -0.422 1.431 1.987; C 0.754 1.535 -0.687; H 0.277 2.456 -0.315; H 0.694 1.518 -1.786; H 1.819 1.559 -0.409; C -2.393 1.406 -0.309; N -1.659 0.153 -0.347; H -3.477 1.210 -0.338; H -2.146 2.093 -1.140; H -2.185 1.933 0.634; H -1.968 -0.481 -1.066", "run_times": ["ωB97X-D3(BJ) relaxations of a neutral species, with its vibrations, and its single points in four functionals and with spin–orbit coupling, and its ions at that structure, its Hartree–Fock orbitals and its dipole in small fields, in PySCF (15 atoms): 466 s on 4 vCPUs (AMD EPYC).", "ωB97X-D3(BJ) single points of a neutral and its cation, with the neutral's Hartree–Fock orbitals and G0W0 levels, in PySCF (15 atoms): 85 s on 4 vCPUs (Intel Xeon)."]}